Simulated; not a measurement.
{"formula": "ScSnF5", "space_group": "C2/c", "property": "electronic permittivity and Born charges", "method": {"name": "HSE06 perturbation theory, with the ions held, on the structure from r²SCAN", "program": "dft", "known_error": "In our tests of HSE06 on 19 crystals without moments, the electronic permittivity was typically 2% from the measured one, and at worst 35% too low."}, "notes": ["The indices and the reflectance, at normal incidence, hold well below the gap and above the vibrations, and the polarisability is by Clausius and Mossotti's relation. A single permittivity is a mean over directions, and the single index and the reflectance follow from the mean electronic permittivity. The principal indices are listed lowest first, and the birefringence is their spread.", "Tensors have x along a and y in the plane of a and b, and a Born tensor is that of the atom at its site's listed position, with a row for each direction of the field. An element's sites are numbered in the structure's order.", "The values leave out spin–orbit coupling.", "The remaining notes are on the crystal's structure and ground state.", "The gap of a halide in r²SCAN is typically 25 to 35% too narrow, by our tests."], "caution": "Some of these results are doubtful; see the notes after them.", "values": {"electronic_permittivity": 2.56, "refractive_index": 1.6, "principal_refractive_indices": [1.563, 1.594, 1.639], "birefringence": 0.076, "reflectance_below_the_gap": 0.053, "electronic_polarisability_Å3_per_formula_unit": 9.19, "electronic_permittivity_tensor": [[2.56, 0, 0.05], [0, 2.44, 0], [0.05, 0, 2.66]], "born_charges_e": [{"site": "Sc", "mean": 3.95, "tensor": [[4.09, 0.47, 0], [-0.02, 3.81, -0.11], [0.41, -0.02, 3.94]]}, {"site": "Sn", "mean": 2.9, "tensor": [[2.85, 0, 0.8], [0, 2.79, 0], [0.61, 0, 3.04]]}, {"site": "F1", "mean": -1.31, "tensor": [[-0.8, 0, 0.4], [0, -1.01, 0], [0.36, 0, -2.13]]}, {"site": "F2", "mean": -1.35, "tensor": [[-0.73, 0.38, 0.23], [0.22, -2.11, -0.64], [0.19, -0.85, -1.22]]}, {"site": "F3", "mean": -1.41, "tensor": [[-2.34, -0.06, -0.83], [-0.06, -0.69, 0.02], [-0.88, 0.08, -1.2]]}]}, "structure": {"cell": {"a": 8.151, "b": 7.358, "c": 7.788, "beta": 105.13}, "sites": [["Sc", "4a", 0, 0, 0], ["Sn", "4e", 0, 0.5266, 0.25], ["F", "4e", 0, 0.0774, 0.25], ["F", "8f", 0.0662, 0.2558, 0.6008], ["F", "8f", 0.2442, 0.0683, 0.0531]], "relaxed_in": "r²SCAN", "starting_structure": "a calculated one from the Alexandria database"}, "ground_state": {"method": "r²SCAN", "program": "dft", "energy_above_hull_meV_per_atom": 35, "magnetic_order": "none"}, "notes_on_the_results": {"notes": ["The structure's stability wasn't tested in HSE06. In r²SCAN a vibration at Γ is imaginary, at 38i cm⁻¹.", "The remaining notes are on the crystal's structure and ground state.", "The crystal's relaxation moved far from the starting structure."]}, "run_times": {"this_property": ["HSE06 single point (14 atoms, 12 k-points): 8 s on 16 vCPUs (AMD EPYC).", "HSE06 DFPT permittivity and Born charges with their ground state (14 atoms, 12 k-points, further k-points of its own for the field's response): 68 s on 16 vCPUs (AMD EPYC).", "Together these used 20 vCPU-minutes."]}}